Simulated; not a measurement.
{"formula": "SrCoSi2", "space_group": "Cmcm", "property": "plasma frequency and Fermi velocity", "method": {"name": "r²SCAN", "program": "The DFT code and BoltzTraP2 26.3.1", "known_error": "In our tests on 28 metals, its plasma frequencies missed the measured ones by 13% in the median and were mostly too high, most of all in the magnets Fe and FeSn, at 1.7 and 2.6 times the measured."}, "notes": ["BoltzTraP2 interpolated the bands from 228 irreducible k-points. The sums over the Fermi surface are at 300 K, without spin–orbit coupling. The plasma frequency is Drude's, unscreened. All electrons are taken to have one mean free path λ, which isn't calculated. Correlations that make electrons heavier are left out.", "The remaining notes are on the crystal's structure and ground state.", "r²SCAN puts the magnetic metals Cr, Fe and Co too low in energy beside many of their compounds, so one that has been made can seem unstable, most of all where that element is among its competing phases."], "caution": "The crystal's structure or ground state is in some doubt; see the notes after the results.", "structure": {"cell": {"a": 3.821, "b": 11.579, "c": 6.555}, "sites": [["Sr", "4c", 0, 0.0513, 0.25], ["Co", "4c", 0, 0.7822, 0.25], ["Si", "8f", 0, 0.3161, 0.0594]], "relaxed_in": "r²SCAN", "starting_structure": "a guess, made by putting other elements into a known structure and scaling its cell"}, "values": {"plasma_frequency_eV": 3.76, "rms_fermi_velocity_1e5_m_per_s": 4.87, "resistivity_times_mean_free_path_1e-16_ohm_m2": 18.0, "lowest_plasma_frequency_eV": 2.82, "highest_plasma_frequency_eV": 4.66, "resistivity_times_mean_free_path_along_best_axis_1e-16_ohm_m2": 12.4, "resistivity_times_mean_free_path_along_worst_axis_1e-16_ohm_m2": 26.5}, "ground_state": {"method": "r²SCAN", "program": "dft", "energy_above_hull_meV_per_atom": 44, "magnetic_order": "none"}, "notes_on_the_results": {"notes": ["The plasma frequency is 4.66 eV along a, 3.58 along c and 2.82 along b, with a root mean square of 3.76. On their own k-mesh, these sums have 0.41 states per eV and atom at the Fermi level.", "The resistivity times λ is 12.4 × 10⁻¹⁶ Ω m² along a, 20.8 along c and 26.5 along b, with a harmonic mean of 18.0.", "The remaining notes are on the crystal's structure and ground state.", "The crystal's relaxation moved far from the starting structure."]}, "run_times": {"this_property": ["r²SCAN single point with band energies (8 atoms, 288 k-points, bands at 99 k-points): 19 s on 4 vCPUs (AMD EPYC).", "r²SCAN single point with band energies, 2 runs (8 atoms, 288 k-points): 9 s (bands at 228 k-points) and 9 s (bands at 320 k-points) on 16 vCPUs (AMD EPYC).", "BoltzTraP2, band interpolation and Boltzmann transport, 2 runs (8 atoms, 5 bands): 5 s (99 irreducible k-points) and 5 s (228 irreducible k-points) on 4 vCPUs (AMD EPYC).", "Together these used 6.7 vCPU-minutes."]}}